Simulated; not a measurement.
{"property": "migration barrier of a dopant or an impurity", "host": "SrTiO3", "host_structure": "tetragonal", "guest": "Sb", "defect": "interstitial Sb", "charge": 3, "unpaired_electrons": 0, "choice_of_charge": "A rough first look in r²SCAN tried the charges +5, +3, +1 and −1, and set aside +1 and −1, for which it had no lowest form that held its carriers. This one was taken as the lowest of the rest over part of the gap. It needn't be the stable one at a given Fermi level.", "definition": "The highest point of the lowest path that was found on which the guest can travel without end in at least one direction, counted from the defect's lowest form (a form is a relaxed local minimum), at a fixed charge and spin. As for diffusion in equilibrium, the path needn't pass through that form, though a guest that starts there has to get out of it first. The guest may take a host atom's site while that atom stays beside it (within 3.3 Å for the lowest form, unless the path has a lower one, and about 4.7 Å on the way, or 0.3 Å more in the larger cell). It leaves out the energy to form the defect, and any trapping at others.", "method": "Plane-wave PAW DFT in our DFT code, on the host's r²SCAN lattice, with the supercell fixed and all atoms free. Forms were relaxed from many starts and joined by climbing-image elastic bands, in r²SCAN at 420 eV, in 80 sites with one mean-value k-point. The search then went on from its low forms and hops in 270 sites with one mean-value k-point. In all it took 239 relaxations and 216 bands in r²SCAN. r²SCAN's barrier is from single points on the deciding structures, at 520 eV with 2×2×2 k-points. HSE06's adds to each of those the change from r²SCAN to HSE06 in the 80-site cell, where both relaxed the forms and the bands. HSE06 had no search of its own. The barrier has no spin polarisation. Single points at 420 eV, with the searches' k-points, then tested the lowest form and the highest saddle against r²SCAN's triplet and, if that lay under 2.5 eV above, against a start with opposite spins. Warnings about magnetism can come from those. A charged cell has a uniform background, and no correction, which would nearly cancel in a barrier. There is no zero-point, thermal, spin–orbit or added dispersion term.", "known_errors": "Against measured barriers of interstitials, r²SCAN missed 13 in covalent semiconductors, mostly silicon, by 0.11 eV on average (at worst 0.75 too low); 5 of H, Li and He in TiO₂, SnO₂ and In₂O₃ by 0.42 eV on average (at worst 1.15 too low); and 10 loosely measured ones, most in nitrides, by 0.43 eV on average (at worst 1.15 too low). HSE06 did about as well. None was of a halogen or in HfO₂, ZrO₂ or Al₂O₃, and a measured barrier can include trapping or be along a harder direction. The search can miss a lower form or path. A second one, with other random starts and twice the effort, moved 3 of 97 barriers by over 0.1 eV. VASP, on the same structures, came within 0.02 eV of 18 r²SCAN barriers of closed-shell defects in hosts with a gap, on average, and 0.11 at worst.", "doubts": ["Some of these results are doubtful; see the notes after them."], "migration_barrier_eV": {"r2SCAN": 2.19, "HSE06": 2.34}, "r2SCAN_barrier_is_for_travel": "in all three dimensions, to within about 0.05 eV", "directions": {"about": "These are r²SCAN's as relaxed, and those by extent count from form A. Directions and planes are in the conventional cell, and stand for their equivalents, which together may span more dimensions than one path does. All but the lowest had a lighter search, and so are upper bounds.", "r2SCAN_barriers_by_extent_of_travel_eV": {"along [0 0 1]": 2.19, "in all three dimensions": 2.19}}, "path": {"about": "Structures and energies here are r²SCAN's as relaxed, before the final single points, and energies count from form A. A letter stands for all of a form's copies by symmetry, and a hop may be taken either way. Up to five of the lowest forms are listed, with those on the path. Other atoms than those named may lie well off their sites.", "forms": {"A": {"r2SCAN_energy_eV": 0.0, "is": "Sb between the sites. Nearest to the guest are 4 O at 2.03 to 2.06 Å."}, "B": {"r2SCAN_energy_eV": 0.07, "is": "Sb between the sites. Nearest to the guest are 4 O at 2.04 Å."}, "C": {"r2SCAN_energy_eV": 1.0, "is": "Sb 0.8 Å from a site of Sr, with a displaced Sr atom 3.1 Å from it. Nearest to the guest are 4 O at 2.08 Å."}, "D": {"r2SCAN_energy_eV": 1.4, "is": "Sb 0.4 Å from a site of Ti, with a displaced Ti atom 2.5 Å from it. Nearest to the guest are 3 O at 1.89 to 1.92 Å."}, "E": {"r2SCAN_energy_eV": 1.4, "is": "Sb 0.4 Å from a site of Ti, with a displaced Ti atom 2.5 Å from it. Nearest to the guest are 3 O at 1.89 to 1.92 Å."}}, "hops": [{"hop": 1, "between": ["A", "A"], "largest_moves": "Sb by 0.9 Å, O by 0.8 Å and O by 0.8 Å", "r2SCAN_energies_along_it_eV": [0.0, 0.19, 2.19, 0.25, 0.12, 0.01], "is_the_highest": true}, {"hop": 2, "between": ["A", "B"], "largest_moves": "Sb by 2.1 Å and Sr by 1.6 Å", "r2SCAN_energies_along_it_eV": [0.0, 0.03, 0.48, 1.01, 1.09, 0.97, 0.53, 0.13, 0.07]}, {"hop": 3, "between": ["B", "B"], "largest_moves": "Sb by 2.1 Å and Sr by 1.6 Å", "r2SCAN_energies_along_it_eV": [0.06, 0.11, 0.5, 0.96, 1.12, 0.91, 0.51, 0.12, 0.07]}], "a_sequence_of_hops_that_repeats": [1, 2, 3, 2], "at_the_highest_saddle": "Nearest to the guest are 4 O at 2.06 to 2.10 Å."}, "other_spins_with_energies_over_this_lowest_form": [{"unpaired_electrons": 2, "lowest_form_eV": {"r2SCAN_in_the_smaller_cell": 0.91}, "top_of_its_path_eV": {"r2SCAN_in_the_smaller_cell": 2.6}}], "r2SCAN_as_relaxed_by_sites_in_the_supercell_eV": {"80": 2.09, "270": 2.19, "80, for the larger cell's form and saddle": 2.09}, "structures": {"about": "The cells are the host's r²SCAN ones. The atoms are those within 4.5 Å of the guest, in Å from it, as r²SCAN relaxed them. The saddle needn't lie beside the lowest form.", "space_group": "I4/mcm (140)", "conventional_cell_ang": [[5.518, 0.0, 0.0], [0.0, 5.518, 0.0], [0.0, 0.0, 7.827]], "supercell_ang": [[-16.554, 0.0, 0.0], [0.0, 16.554, 0.0], [8.277, -8.277, -11.741]], "lowest_form": ["Sb 0.00 0.00 0.00", "O -1.30 1.29 0.87", "O 1.29 -1.30 0.87", "O 1.34 1.34 0.80", "O -1.35 -1.35 0.79", "Sr 0.00 0.00 -2.64", "O -0.01 2.51 -1.42", "O 2.51 -0.01 -1.42", "Sr 0.01 0.00 2.89", "O -2.53 0.02 -1.41", "O 0.02 -2.53 -1.41", "Ti -2.92 0.00 0.45", "Ti 0.00 -2.92 0.45", "Ti 0.00 2.92 0.45", "Ti 2.92 0.00 0.45", "O -0.02 -2.99 2.51", "O -2.99 -0.02 2.51", "O 2.99 0.01 2.51", "O 0.01 2.99 2.51", "Sr -2.73 -2.73 -1.55", "Sr 2.74 2.74 -1.54", "Sr -2.74 2.74 -1.57", "Sr 2.74 -2.74 -1.57", "O -1.46 -1.46 -3.67", "O 1.46 1.46 -3.69", "O -1.47 1.46 -3.68", "O 1.46 -1.47 -3.68", "O -1.44 4.07 0.39", "O 4.07 -1.44 0.39", "O -4.07 1.43 0.41", "O 1.43 -4.07 0.41", "O 1.35 4.14 0.38", "O 4.14 1.35 0.38", "O -4.15 -1.36 0.38", "O -1.36 -4.15 0.38"], "highest_saddle": ["Sb 0.00 0.00 0.00", "O -1.44 1.46 -0.14", "O -1.41 -1.52 -0.04", "O 1.48 -1.46 0.19", "O 1.54 1.43 0.02", "Sr 0.09 -0.05 2.75", "Sr 0.15 -0.09 -2.76", "Ti -2.93 -0.05 -0.06", "Ti 0.09 2.95 -0.06", "Ti 0.09 -2.99 -0.08", "Ti 3.01 -0.05 -0.08", "O -2.50 0.00 1.98", "O -0.01 2.57 1.99", "O 2.70 -0.13 -1.95", "O 0.20 -2.72 -1.95", "O 0.18 2.81 -1.94", "O -2.84 -0.11 -1.93", "O -0.04 -2.85 1.99", "O 2.91 0.03 1.99", "Sr -2.67 2.72 1.92", "O -1.35 1.36 -3.88", "Sr -2.68 -2.80 1.94", "Sr -2.68 2.73 -2.05", "O -4.14 1.31 0.10", "O -1.28 4.15 0.03", "O -4.13 -1.41 0.18", "Sr -2.68 -2.80 -2.04", "Sr 2.84 2.72 1.94", "O 1.43 4.16 0.17", "Sr 2.85 2.72 -2.03", "O -1.26 -4.24 -0.13", "Sr 2.85 -2.80 1.95", "O -1.35 -1.46 -3.97", "O 1.47 -4.20 0.05", "O 4.21 -1.44 -0.01", "O 4.26 1.29 -0.13", "O 1.52 -1.50 3.93", "Sr 2.85 -2.81 -2.03"]}, "notes_on_the_results": {"doubts": ["At the highest saddle the closed shell isn't the lowest electronic state. With opposite spins free to part, and no net moment, a single point is lower in r²SCAN by 0.16 eV; in HSE06, on r²SCAN's structure in the smaller cell, by 0.14 eV; in HSE06, at its own highest saddle in the smaller cell, by 0.16 eV. In r²SCAN a state with two unpaired electrons is 0.08 eV lower than the closed shell. The barrier as calculated is the closed shell's, and so may be too high, though another hop, which wasn't tested, could limit its fall."]}, "warnings_in_any_run_including_those_set_aside": {"cutoff_below_recommended": "The cutoff of 420 eV is below the recommended 500 eV.", "changed_orbitals": "An atom's p, d or f electrons moved to other orbitals or atoms between two SCF runs.", "neb_end_point": "The last end point is at least 0.993 eV higher than another geometry on the same side of the energy maximum, so the barrier from this end point is underestimated.", "barrier_in_doubt": "The path is highest at an end point, so it has no barrier, to the accuracy of force_tolerance.", "neb_electronic_states": "The barrier may be based on energies from two different electronic states.", "lost_moment": "An atom or the cell lost its initial magnetic moment.", "changed_spin": "The magnetic moment of an atom or the cell changed by 0.0 Bohr magnetons between two SCF runs."}, "run_times": ["a first look at one charge, with several r²SCAN relaxations side by side, in our DFT code (81 atoms): 193 s on 16 vCPUs (AMD EPYC).", "a stretch of the search, which is many r²SCAN relaxations and elastic bands, in our DFT code, 13 runs (81 to 271 atoms): 190 to 8,786 s each on 16 vCPUs (AMD EPYC).", "r²SCAN single point, in our DFT code, 6 runs (81 atoms): 11 to 34 s each on 16 vCPUs (AMD EPYC).", "r²SCAN single point, at the higher cutoff and on the finer mesh, in our DFT code, 4 runs (271 atoms): 350 to 448 s each on 16 vCPUs (AMD EPYC).", "relaxations in r²SCAN and then in HSE06, in our DFT code, 2 runs (81 atoms): 56 to 94 s each on 16 vCPUs (AMD EPYC).", "elastic bands in r²SCAN and then in HSE06, with their ends' relaxations, in our DFT code, 2 runs (81 atoms): 409 to 466 s each on 16 vCPUs (AMD EPYC).", "HSE06 single point, in our DFT code (81 atoms): 47 s on 16 vCPUs (AMD EPYC).", "r²SCAN single points that test a closed shell against spin-polarised states, in our DFT code (271 atoms): 813 s on 16 vCPUs (AMD EPYC).", "r²SCAN and HSE06 single points that test a closed shell against spin-polarised states, in our DFT code, 2 runs (81 atoms): 319 to 343 s each on 16 vCPUs (AMD EPYC)."]}